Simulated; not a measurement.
{"formula": "MgZn2Ga", "space_group": "Cmcm", "property": "Bader charges", "method": {"name": "r²SCAN, with Bader's analysis of the density", "program": "our DFT code", "known_error": "In our tests on over 100 crystals, our DFT code's and VASP's mean charges of an element differed by 0.01 e in the median, and by about 0.3 e at most, in perchlorates, where our DFT code's match a calculation with all the electrons."}, "notes": ["A Bader charge is not an oxidation state: in a salt it's usually smaller, and in an alloy it also counts how the atoms share the space.", "Our own script averages the atoms' charges, and gives any maximum of the density on a bond between two like atoms of a non-metal or metalloid to those atoms.", "Electrons between the atoms, as in an electride, count as an atom's unless the density has a maximum there."], "structure": {"cell": {"a": 4.107, "b": 9.558, "c": 6.828}, "sites": [["Mg", "4c", 0, 0.072, 0.25], ["Zn", "8f", 0, 0.3737, 0.0574], ["Ga", "4c", 0, 0.7806, 0.25]], "relaxed_in": "r²SCAN", "starting_structure": "a calculated one from the Alexandria database"}, "values": {"mean_charges_e": {"Mg": 1.59, "Zn": -0.39, "Ga": -0.81}, "mean_basin_volumes_Å3": {"Mg": 6.8, "Zn": 19.2, "Ga": 21.8}}, "ground_state": {"method": "r²SCAN", "program": "our DFT code", "energy_above_hull_meV_per_atom": 31, "magnetic_order": "none"}, "run_times": {"this_property": ["Our DFT code, r²SCAN single point with Bader charges (8 atoms, 800 k-points): 35 s on 4 vCPUs (AMD EPYC)."]}}